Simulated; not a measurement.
{"defect": "interstitial N", "place": "0.8 Å from the electrode's outer plane at interface 1", "stack": "amorphous Ta₂O₅ between TiN(001) electrodes with 5.2 more O per nm²", "series": ["Interstitial N, in a stack of amorphous Ta₂O₅ between TiN(001) electrodes with 5.2 more O per nm², by its depth", "Interstitials at interface 1, in a stack of amorphous Ta₂O₅ between TiN(001) electrodes with 5.2 more O per nm², by the element", "Interstitial N at the interface, for amorphous Ta₂O₅ between electrodes, by the electrode"], "model": "The clean cell has 282 atoms and an area of 116 Å², with sides of 10.8 and 10.8 Å. It repeats the electrode and the oxide with no vacuum, so it's a shorted capacitor with two interfaces, whose outer planes of metal are 21.3 Å apart. The electrode is 5 atomic planes of rock-salt TiN(001). It has r²SCAN's lattice. The oxide has 6 O atoms beyond its formula for each interface. So thin a glass lies partly in layers along the electrodes. The learned potential PET-MAD melted the oxide and cooled it over 19 ps to its bulk's density, with springs that kept the electrode whole and the layers from mixing. r²SCAN took the lowest of 3 such stacks, tried 28 local disturbances on it (none of the last round lowered it by over 0.06 eV), and relaxed its atoms and period. It is one model, and a real interface has many structures. A barrier comes from a straight line through the oxide's inner potentials, extended towards the metal, though in a glass they can bend. ", "method": "Plane-wave PAW DFT, with waves that fade out about a cutoff of 510 eV and end at 561, a shifted 2×2×1 k-mesh and 0.2 eV of Gaussian smearing, extrapolated to none. The meta-GGA r²SCAN relaxed all the atoms. The screened hybrid HSE06, the meta-GGA LAK and the GGA PBEsol are single points on its structures. Each functional's last run had a search for lower electronic states, and a free spin unless a note says otherwise. A hybrid gives the oxide the widest gap of these, and is the least suited to the metal. The learned potential PET-MAD tried it in 14 voids of this region, and relaxed 30 more starts around the best. r²SCAN relaxed 5 of the resulting forms. Before r²SCAN's lowest form was chosen, another learned potential relaxed 64 distortions of the best so far, and r²SCAN relaxed 3 of the new forms that it gave. The lattice is the clean stack's. Every formation energy includes r²SCAN's step to a 4×4×1 mesh, which is +0.02 eV. The oxide's band edges are its bulk's in the same functional, lined up by the potential at its inner atoms. A glass's lie in the tails of its bands. The cell is neutral, so any charge on the defect comes from the electrodes, whose Fermi level sets it. Every value is for this cell's 8.6 × 10¹³ defects per cm², with no correction to a lone defect. Inside the oxide that density favours smaller charges, lowers a positive defect's levels and raises a negative one's. No value has vibrations or temperature.", "known_errors": "Against 10 measured barriers for electrons, in stacks with stoichiometric interfaces, HSE06 was 1.34 eV off on average (42% of their size), mostly too low. That failed our check, as it did no better between like cases than predicting no change. Against 8 measured barriers for electrons, in stacks with oxidised interfaces, HSE06 was 0.80 eV off on average (25% of their size), mostly too low. That failed our check, as it did no better between like cases than predicting no change. A defect's shift of the barrier had the measured sign in 9 of 9 cases in HSE06, as a median over sites, though 7 of those medians were under 0.1 eV. No formation energy or size of a shift was checked. Where this model's barriers differ from a real gate's, a defect inside the oxide can take another charge there, and its energy differs by about its charge times that. In r²SCAN, doubling the cell's area (at one k-point) lowered the formation energies of charged defects inside the oxide by 0.07 to 0.21 eV in HfO₂ (four cases, averaging 3.5% of their mean size) and by 0.4 to 0.5 eV in SiO₂ (three, 23%). It moved two in amorphous Al₂O₃ by −0.1 and +0.7 eV, the second of which had rebuilt the small cell's glass, and two at an interface by up to 0.06 eV. A harder search, from other random starts, agreed within 0.02 eV in 22 of 23 sampled cases, and lowered one O vacancy in a glass by 1.4 eV (23%). Both used only PET-MAD. Further starts from another learned potential lowered 5 of 50 cases by over 0.1 eV, by a median of 0.4 eV (19%) and up to 4.8, and the method says whether this case had those. No search annealed, so a lower form can still be missed, above all in a glass.", "notes": ["The barrier's shift is this form's, and not the defect's in general. In r²SCAN another form is 0.06 eV higher, and at this cell's density shifts it by +0.21 eV instead of +0.01."], "conventions": "A formation energy exchanges atoms with N₂ molecules. Edges and peaks count from the Fermi level, and the near atoms' places from the defect, with z rising through the oxide from interface 1 to 2. The barrier runs from the Fermi level to the oxide's conduction edge. The bands' shift fades towards a far electrode because the two are shorted. The barrier's shift follows that of the bands back to the nearer interface, and a positive one raises the electrode's effective work function.", "formation_energy_eV": {"HSE06": 2.06, "LAK": 2.0, "r²SCAN": 1.92, "PBEsol": 1.77}, "electron_barrier_of_the_clean_interface_eV": {"HSE06": 1.35, "LAK": 1.17, "r²SCAN": 1.09, "PBEsol": 0.96}, "shift_of_that_barrier_eV": {"HSE06": 0.01, "LAK": 0.01, "r²SCAN": 0.01, "PBEsol": 0.02}, "agreement_of_the_functionals": {"formation_energy": "the same sign in all, with a spread of 0.29 eV, or 15% of its mean size", "shift_of_the_barrier": "within 0.02 eV of zero in all, with a spread of 0.01 eV"}, "relaxed_structure": {"r²SCAN": {"bonds_angstrom": {"N283": {"N115": 1.36, "Ti109": 1.86, "Ti130": 2.2, "Ti126": 2.22}}, "new_bonds_between_host_atoms_angstrom": {"O222–Ta228": 2.14}, "broken_bonds_angstrom": {"N79–Ti109": 2.88, "Ti109–N115": 2.94, "Ti117–O250": 2.9}, "largest_move_of_a_host_atom_angstrom": {"within 5 Å": 0.69, "beyond": 0.27}, "near_atoms_angstrom": {"N283": [0.0, 0.0, 0.0], "N115": [0.95, 0.17, -0.96], "Ti109": [-1.82, -0.33, -0.12], "Ti130": [0.07, 2.15, -0.46], "Ti126": [0.99, -1.91, -0.55], "O234": [1.51, -1.95, 1.22], "N105": [-1.94, 1.73, -0.9], "N106": [-1.13, -2.38, -0.81], "O271": [-0.01, 2.54, 1.28], "Ti119": [2.86, 0.62, -0.36], "O222": [-2.45, -0.54, 1.62], "Ti97": [0.62, 0.12, -3.01], "O275": [2.88, 0.83, 1.41], "N79": [-1.46, -0.3, -2.98], "O209": [-0.47, -2.1, 2.83], "N127": [2.25, 2.62, -0.89], "N114": [3.15, -1.53, -0.9]}}}, "other_minima_without_the_electronic_search": {"r²SCAN": [{"eV_higher": 0.06, "bonded_to": "two Ti and one N"}, {"eV_higher": 0.11, "bonded_to": "three Ti and one N"}, {"eV_higher": 0.14, "bonded_to": "four Ti and one N"}]}, "electrons": {"HSE06": {"oxide_edges_nearest_the_defect_in_the_clean_stack_eV": {"valence": -3.43, "conduction": 1.35}, "bader_electrons_gained_by_the_electrode": -0.89, "bader_charges": {"N283": -0.91, "N115": -1.08, "Ti109": 2.14, "Ti130": 2.16, "Ti126": 2.15}, "their_changes_from_the_clean_stack": {"N115": 0.65, "Ti109": 0.02, "Ti130": 0.02, "Ti126": 0.01}, "spin_on_the_near_atoms_muB": 0.0, "shift_of_the_oxide's_bands_eV_by_distance_from_that_interface": {"4 Å": 0.04, "8 Å": 0.02, "10 Å": 0.04, "13 Å": 0.05, "17 Å": 0.04}}, "LAK": {"oxide_edges_nearest_the_defect_in_the_clean_stack_eV": {"valence": -2.74, "conduction": 1.17}, "bader_electrons_gained_by_the_electrode": -0.89, "bader_charges": {"N283": -0.9, "N115": -1.07, "Ti109": 2.13, "Ti130": 2.15, "Ti126": 2.14}, "their_changes_from_the_clean_stack": {"N115": 0.67, "Ti109": 0.0, "Ti130": 0.01, "Ti126": 0.0}, "spin_on_the_near_atoms_muB": 0.0, "shift_of_the_oxide's_bands_eV_by_distance_from_that_interface": {"4 Å": 0.04, "8 Å": 0.02, "10 Å": 0.03, "13 Å": 0.04, "17 Å": 0.04}}, "r²SCAN": {"oxide_edges_nearest_the_defect_in_the_clean_stack_eV": {"valence": -2.63, "conduction": 1.09}, "bader_electrons_gained_by_the_electrode": -0.86, "bader_charges": {"N283": -0.88, "N115": -1.04, "Ti109": 2.08, "Ti130": 2.09, "Ti126": 2.08}, "their_changes_from_the_clean_stack": {"N115": 0.64, "Ti109": 0.01, "Ti130": 0.02, "Ti126": 0.0}, "spin_on_the_near_atoms_muB": 0.0, "shift_of_the_oxide's_bands_eV_by_distance_from_that_interface": {"4 Å": 0.04, "8 Å": 0.02, "10 Å": 0.04, "13 Å": 0.04, "17 Å": 0.04}}, "PBEsol": {"oxide_edges_nearest_the_defect_in_the_clean_stack_eV": {"valence": -2.3, "conduction": 0.96}, "bader_electrons_gained_by_the_electrode": -0.82, "bader_charges": {"N283": -0.83, "N115": -0.99, "Ti109": 1.97, "Ti130": 1.98, "Ti126": 1.97}, "their_changes_from_the_clean_stack": {"N115": 0.61, "Ti109": 0.01, "Ti130": 0.02, "Ti126": 0.01}, "spin_on_the_near_atoms_muB": 0.0, "shift_of_the_oxide's_bands_eV_by_distance_from_that_interface": {"4 Å": 0.05, "8 Å": 0.02, "10 Å": 0.04, "13 Å": 0.04, "17 Å": 0.04}}}, "run_times": ["survey of an interstitial's places with the learned potential PET-MAD (283 atoms): 130 s on 16 vCPUs (Intel Xeon).", "search of the defect's forms with the learned potential PET-MAD (283 atoms): 336 s on 16 vCPUs (Intel Xeon).", "relaxation with r²SCAN, 10 runs (282 to 283 atoms): 140 to 1,527 s each on 16 vCPUs (AMD EPYC, AMD EPYC 9755, Intel Xeon, Intel Xeon 6975P-C, Intel Xeon Platinum 8488C).", "single point with r²SCAN, 4 runs (282 to 283 atoms): 333 to 1,600 s each on 32 vCPUs (AMD EPYC, Intel Xeon).", "relaxations with a learned potential, and not DFT (283 atoms): 16 s on one shared H100.", "single point with HSE06 (282 atoms): 228 s on one H200.", "run in the DFT code that needed a larger machine (283 atoms): 5,338 s on 60 vCPUs (Intel Xeon).", "single point with HSE06 (283 atoms): 264 s on one H100.", "single point with LAK, 2 runs (282 to 283 atoms): 669 to 2,691 s each on 32 vCPUs (AMD EPYC, AMD EPYC 9755).", "single point with PBEsol, 2 runs (282 to 283 atoms): 450 to 1,016 s each on 32 vCPUs (AMD EPYC, Intel Xeon)."]}